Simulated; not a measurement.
{"formula": "In2CrSbO8", "space_group": "Cmmm", "property": "Bader charges", "method": {"name": "r²SCAN+U (U = 1 eV on Cr), with Bader's analysis of the density", "program": "our DFT code", "known_error": "In our tests on over 100 crystals, our DFT code's and VASP's mean charges of an element differed by 0.01 e in the median, and by about 0.3 e at most, in perchlorates, where our DFT code's match a calculation with all the electrons."}, "notes": ["Sites are numbered by element in the order of the structure's list, and are given only where an element's atoms differ by 0.05 e or more.", "A Bader charge is not an oxidation state: in a salt it's usually smaller, and in an alloy it also counts how the atoms share the space.", "Our own script averages the atoms' charges, and gives any maximum of the density on a bond between two like atoms of a non-metal or metalloid to those atoms.", "The values leave out spin–orbit coupling.", "The remaining notes are on the crystal's structure and ground state.", "r²SCAN+U can choose the wrong magnetic order, or give one to a crystal that really has none."], "caution": "The crystal's structure or ground state is in some doubt; see the notes after the results.", "values": {"mean_charges_e": {"In": 2.04, "Cr": 2.23, "Sb": 3.07, "O": -1.17}, "charges_of_unlike_sites_e": {"O1": -1.06, "O2": -1.27, "O3": -1.18}, "mean_basin_volumes_Å3": {"In": 11.1, "Cr": 6.6, "Sb": 9.3, "O": 12.7}}, "structure": {"cell": {"a": 6.588, "b": 6.792, "c": 6.256}, "sites": [["In", "4k", 0, 0, 0.2456], ["Cr", "2b", 0.5, 0, 0], ["Sb", "2c", 0.5, 0, 0.5], ["O", "4g", 0.229, 0, 0], ["O", "4h", 0.2069, 0, 0.5], ["O", "8n", 0, 0.3187, 0.2413]], "relaxed_in": "r²SCAN+U (U = 1 eV on Cr)", "starting_structure": "a calculated one from the Alexandria database"}, "ground_state": {"method": "r²SCAN+U", "program": "our DFT code", "energy_above_hull_meV_per_atom": 103, "magnetic_order": "antiferromagnetic", "kind_of_order_is_decided_in_this_method": false}, "notes_on_the_results": {"notes": ["The remaining notes are on the crystal's structure and ground state.", "The magnetic order is undecided, since the lowest states are too close to rank with confidence.", "The gap depends on the order: in r²SCAN+U and on the same k-points, another state, with a net moment of 1.0 μB per formula unit, has a gap that is 0.26 eV narrower.", "In our tests on oxides of tetravalent or pentavalent Cr, so narrow a gap in r²SCAN with a U was typically a quarter of HSE06's. So it may be several times too narrow, though the only one that we could set against measurement was too wide."]}, "run_times": {"this_property": ["Our DFT code, r²SCAN+U single point with Bader charges (24 atoms, 128 k-points, spin-polarised): 26 s on 16 vCPUs (AMD EPYC)."]}}